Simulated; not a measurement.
{"material": "amorphous SiO₂/largely crystalline HfO₂ with an oxide layer of 75% Mg and 25% Zr", "family": "dipole layers between amorphous silica and largely crystalline hafnia", "design": {"dopant": "Zr", "codopant": "Mg", "share": 75}, "added_cations_1e14_per_cm2": {"Mg": 5.44, "Zr": 1.81}, "method": "Learned potentials made this structure. NEP89 quenched the two films, and PET-MAD relaxed them, and then, with every mass set to 25 u, melted the middle of the stack at 5000 K, held it at 3200 K for 4.5 ps, cooled it to 1400 K in 9 ps and then to 100 K, and relaxed it. r²SCAN at 500 eV (PAW, Γ point, dipole correction) then relaxed it for up to 12 steps, towards 0.12 eV/Å. Atoms tagged 0 stayed where the potentials put them, and those tagged 2 moved as one body. The undoped stacks' and crystalline oxides' values were calculated beforehand in the DFT code, with the same PAW files. A threshold shift is the vacuum step of a blank, which is the same stack with a layer of HfO₂, less this stack's.", "check_against_measurements": "This method missed its check: for six elements, differences between mean shifts were 0.32 V off, where 0.25 was allowed and predicting no change gives 0.44. That supports a large change's direction, and not its size. The other quantities are unchecked. No measured shift was compared for Zr.", "limits": "There is no silicon channel, gate metal or fixed charge, and the layer was put at the interface by hand. The potentials have no explicit long-range electrostatics. PET-MAD's energies favour large dipoles more than r²SCAN's do, so it probably exaggerates differences between layers. The slab's free faces can set its gap. The melt's height is fixed by an assumed volume for each oxide, which the added thickness mostly repeats.", "note": "This is one small glass. Its step scatters from glass to glass by 0.6 to 1.2 V, depending on the layer, so only the mean of many is a prediction. A state's shares are as the DFT code divides it among the atoms, and another division would give other shares.", "zero_of_the_shifts": "The blank only adds HfO₂ to HfO₂, which should shift nothing, yet its vacuum step lies 0.26 ± 0.05 V from that of the stack with no layer, for an unknown cause. So the zero of these shifts is unsure by about that much, and those from the blank were mostly more negative than the measured ones. This layer's mean shift is negative from the blank and positive from the stack with no layer, so the calculation doesn't show which way it moves a threshold.", "threshold_shift_of_all_cells_V": {"mean": -0.155, "standard_error": 0.074, "cells": 128, "mean_from_the_stack_with_no_layer": 0.11}, "r2SCAN": {"vacuum_step_hafnia_less_silica_eV": -0.746, "slab_gap_eV": 3.866, "highest_filled_state_shares": {"O": 0.95, "Si": 0.03, "Hf": 0.01, "Mg": 0.01, "Zr": 0.0}, "lowest_empty_state_shares": {"O": 0.6, "Si": 0.34, "Hf": 0.01, "Mg": 0.05, "Zr": 0.01}, "threshold_shift_V": -0.898, "largest_force_left_eV_per_angstrom": 0.275, "dopants": {"Mg": {"effective_coordination_number": 4.02, "oxygen_bond_angstrom": 2.0, "share_of_its_oxygens_on_Si": 0.43, "share_of_its_oxygens_on_Hf": 0.57}, "Zr": {"effective_coordination_number": 5.04, "oxygen_bond_angstrom": 2.084, "share_of_its_oxygens_on_Si": 0.27, "share_of_its_oxygens_on_Hf": 0.73}}, "Si_O_Si_bridges": 42, "oxygens_on_one_Si": 11, "O_O_bonds": 0}, "structure_from_the_learned_potentials": {"cell_angstrom": [10.5, 10.5, 28.0], "elements": "O Si Si O O Si Si O O Si O O Si O O O O O Si O O O O O O O O O Si O O Si O O O Si Si O O O Si O O O Si O O Si O O Si Si Si O Si O O O O Si O O Si Si Si O Si Si O O O O O O Hf O Hf Hf O O O O Hf Hf O Hf O O O O O O Hf Hf O O Hf Hf O O Hf O O Hf Hf O O O O Hf Hf O O Hf O O Hf O O O O O Hf O O Hf O Hf O Hf O O O O Hf O O O Hf O O O O Hf O Mg Zr O Mg O Mg O Mg O O O Mg Zr O O Mg O", "tags": "011101000001011010001111010101010000000011110111101000111001010111011001112211222121221112221211221122122221111211211122121212111222221211221121111111111111111111", "positions_angstrom": [[0.079, 10.281, 7.502], [3.685, 1.294, 15.279], [7.045, 5.785, 11.023], [0.764, 3.423, 9.618], [1.404, 2.57, 7.298], [7.146, 3.325, 8.971], [5.028, 10.358, 6.866], [2.867, 2.865, 5.188], [10.083, 4.404, 7.521], [9.795, 4.608, 5.91], [2.537, 8.238, 8.27], [6.827, 4.766, 9.72], [1.362, 2.436, 5.676], [1.102, 8.077, 12.26], [4.638, 0.411, 10.83], [9.0, 10.304, 5.343], [7.626, 7.233, 10.456], [5.268, 10.115, 8.445], [1.043, 3.939, 8.098], [8.203, 4.44, 5.559], [8.645, 9.205, 9.093], [5.518, 6.117, 11.536], [0.392, 5.543, 12.304], [0.671, 9.107, 9.879], [4.459, 1.349, 6.562], [1.079, 0.102, 12.118], [0.972, 0.906, 5.286], [4.525, 8.162, 10.217], [0.024, 10.211, 5.864], [0.658, 3.267, 13.901], [4.045, 9.175, 6.333], [6.045, 1.218, 11.064], [6.815, 3.069, 7.342], [0.403, 8.743, 5.343], [2.076, 5.134, 7.703], [9.358, 0.05, 8.554], [3.682, 5.298, 7.925], [0.218, 3.483, 5.149], [10.279, 6.094, 5.46], [7.656, 1.917, 5.223], [4.232, 6.61, 10.711], [0.048, 9.569, 14.389], [7.823, 5.341, 12.35], [2.907, 4.926, 14.011], [0.621, 7.326, 6.083], [3.964, 5.58, 9.493], [7.598, 10.302, 14.883], [5.151, 9.611, 9.974], [6.708, 9.775, 10.669], [2.228, 7.192, 5.872], [0.382, 9.345, 11.468], [4.264, 2.882, 6.034], [7.805, 0.562, 6.088], [8.265, 0.832, 7.633], [9.928, 2.597, 10.15], [6.332, 2.132, 9.775], [6.608, 1.629, 12.43], [6.435, 10.212, 6.084], [4.238, 3.925, 7.291], [1.345, 6.535, 11.621], [4.31, 6.599, 7.171], [1.174, 6.63, 9.992], [3.308, 7.849, 6.881], [2.104, 3.674, 14.504], [1.11, 7.852, 8.936], [8.692, 3.165, 9.297], [7.058, 3.302, 5.771], [8.069, 8.769, 10.535], [3.016, 6.521, 11.79], [5.545, 3.432, 5.154], [0.199, 7.421, 7.668], [6.991, 8.077, 13.536], [9.952, 7.237, 19.043], [4.442, 5.358, 17.146], [4.206, 3.712, 21.325], [0.324, 3.715, 22.799], [5.894, 8.894, 18.578], [3.361, 7.141, 17.136], [5.621, 5.467, 20.842], [3.092, 5.462, 21.037], [2.766, 0.211, 22.847], [5.032, 0.566, 14.801], [6.869, 1.962, 22.425], [0.325, 5.278, 18.738], [8.343, 5.463, 21.037], [6.87, 8.961, 22.425], [3.088, 2.317, 14.206], [2.583, 0.086, 15.572], [6.939, 3.696, 18.329], [8.015, 7.211, 22.849], [5.575, 3.715, 22.797], [5.619, 1.965, 20.84], [3.095, 3.891, 17.656], [1.621, 8.96, 22.427], [7.143, 2.076, 16.121], [9.588, 5.355, 17.204], [1.62, 5.461, 22.428], [4.207, 7.213, 21.326], [1.526, 3.469, 18.808], [2.368, 7.49, 15.38], [1.62, 1.962, 22.425], [0.324, 0.215, 22.798], [3.845, 1.837, 16.869], [9.458, 3.712, 21.325], [9.456, 7.214, 21.325], [0.324, 7.217, 22.801], [0.37, 1.966, 20.842], [9.439, 1.965, 17.093], [9.576, 0.25, 19.265], [8.49, 7.211, 17.259], [5.908, 5.402, 18.577], [3.093, 8.961, 21.037], [9.208, 9.141, 11.671], [8.192, 3.731, 16.677], [8.016, 0.211, 22.848], [2.081, 5.804, 17.957], [0.286, 9.167, 18.706], [4.487, 3.7, 19.183], [2.765, 7.209, 22.85], [3.092, 1.964, 21.036], [6.805, 0.298, 18.34], [8.342, 8.963, 21.037], [5.655, 8.917, 14.779], [2.766, 3.712, 22.851], [1.434, 0.514, 18.424], [9.456, 0.213, 21.324], [7.098, 7.154, 18.837], [8.074, 0.286, 16.808], [3.958, 8.74, 13.677], [4.205, 0.213, 21.324], [5.574, 0.217, 22.798], [0.371, 5.467, 20.843], [8.342, 1.964, 21.035], [5.574, 7.216, 22.8], [3.144, 10.401, 17.672], [0.371, 8.966, 20.841], [4.387, 0.064, 19.173], [6.99, 8.716, 16.806], [6.871, 5.461, 22.427], [5.621, 8.966, 20.842], [4.497, 7.274, 19.016], [9.562, 3.714, 19.263], [8.016, 3.711, 22.85], [0.078, 2.006, 18.742], [7.096, 5.659, 16.682], [5.879, 2.046, 18.857], [1.89, 9.087, 14.272], [9.897, 0.994, 9.748], [3.679, 6.636, 13.924], [9.766, 2.694, 11.728], [6.708, 1.476, 14.336], [4.496, 8.96, 16.931], [9.594, 4.314, 13.034], [2.087, 8.611, 17.963], [8.718, 7.175, 15.212], [9.503, 9.13, 17.19], [0.438, 1.682, 12.916], [7.21, 6.127, 14.487], [8.229, 4.288, 14.71], [5.317, 6.875, 15.034], [8.758, 8.874, 14.119], [1.933, 3.638, 16.109]]}, "structure_after_r2SCAN": {"cell_angstrom": [10.5, 10.5, 28.0], "elements": "O Si Si O O Si Si O O Si O O Si O O O O O Si O O O O O O O O O Si O O Si O O O Si Si O O O Si O O O Si O O Si O O Si Si Si O Si O O O O Si O O Si Si Si O Si Si O O O O O O Hf O Hf Hf O O O O Hf Hf O Hf O O O O O O Hf Hf O O Hf Hf O O Hf O O Hf Hf O O O O Hf Hf O O Hf O O Hf O O O O O Hf O O Hf O Hf O Hf O O O O Hf O O O Hf O O O O Hf O Mg Zr O Mg O Mg O Mg O O O Mg Zr O O Mg O", "tags": "011101000001011010001111010101010000000011110111101000111001010111011001112211222121221112221211221122122221111211211122121212111222221211221121111111111111111111", "positions_angstrom": [[0.079, 10.281, 7.502], [3.826, 0.997, 14.975], [7.095, 5.772, 10.943], [0.719, 3.418, 9.609], [1.404, 2.57, 7.298], [7.107, 3.371, 8.948], [5.028, 10.358, 6.866], [2.867, 2.865, 5.188], [10.083, 4.404, 7.521], [9.795, 4.608, 5.91], [2.537, 8.238, 8.27], [6.838, 4.847, 9.591], [1.362, 2.436, 5.676], [1.086, 7.948, 12.15], [4.661, 0.392, 10.828], [9.0, 10.304, 5.343], [7.818, 7.135, 10.401], [5.268, 10.115, 8.445], [1.043, 3.939, 8.098], [8.203, 4.44, 5.559], [8.664, 9.192, 9.066], [5.579, 6.166, 11.456], [0.49, 5.41, 12.235], [0.667, 9.055, 9.841], [4.459, 1.349, 6.562], [1.191, -0.004, 12.02], [0.972, 0.906, 5.286], [4.524, 8.173, 10.126], [0.024, 10.211, 5.864], [0.948, 3.11, 13.715], [4.045, 9.175, 6.333], [5.774, 1.53, 11.076], [6.815, 3.069, 7.342], [0.403, 8.743, 5.343], [2.076, 5.134, 7.703], [9.358, 0.05, 8.554], [3.682, 5.298, 7.925], [0.218, 3.483, 5.149], [10.279, 6.094, 5.46], [7.656, 1.917, 5.223], [4.283, 6.637, 10.632], [0.212, 9.34, 14.245], [7.838, 5.187, 12.23], [3.344, 4.517, 13.174], [0.621, 7.326, 6.083], [4.003, 5.544, 9.474], [7.854, 10.195, 14.643], [5.245, 9.6, 9.978], [6.733, 9.569, 10.665], [2.228, 7.192, 5.872], [0.41, 9.271, 11.426], [4.264, 2.882, 6.034], [7.805, 0.562, 6.088], [8.265, 0.832, 7.633], [9.915, 2.555, 10.159], [6.098, 2.315, 9.736], [6.444, 1.858, 12.406], [6.435, 10.212, 6.084], [4.238, 3.925, 7.291], [1.379, 6.43, 11.509], [4.31, 6.599, 7.171], [1.156, 6.539, 9.9], [3.308, 7.849, 6.881], [2.501, 3.48, 14.002], [1.119, 7.818, 8.917], [8.612, 3.085, 9.372], [7.058, 3.302, 5.771], [8.111, 8.701, 10.501], [3.034, 6.554, 11.653], [5.545, 3.432, 5.154], [0.199, 7.421, 7.668], [7.135, 7.86, 13.386], [10.107, 6.92, 18.711], [4.673, 5.091, 16.88], [4.342, 3.401, 20.988], [0.46, 3.403, 22.462], [6.024, 8.618, 18.283], [3.525, 6.802, 16.821], [5.758, 5.156, 20.505], [3.228, 5.15, 20.7], [2.902, -0.101, 22.51], [5.216, 0.284, 14.601], [7.006, 1.65, 22.088], [0.507, 4.961, 18.405], [8.48, 5.151, 20.7], [7.007, 8.649, 22.088], [3.296, 1.994, 13.855], [2.73, -0.202, 15.267], [7.165, 3.501, 18.184], [8.152, 6.899, 22.512], [5.711, 3.404, 22.46], [5.755, 1.653, 20.503], [3.324, 3.593, 17.313], [1.757, 8.648, 22.09], [7.172, 1.832, 16.1], [9.78, 5.072, 16.876], [1.757, 5.149, 22.09], [4.344, 6.901, 20.989], [1.624, 3.115, 18.224], [2.511, 7.051, 15.049], [1.757, 1.65, 22.088], [0.461, -0.097, 22.461], [3.893, 1.572, 16.547], [9.594, 3.4, 20.988], [9.593, 6.902, 20.988], [0.46, 6.905, 22.464], [0.506, 1.654, 20.504], [9.613, 1.669, 16.732], [9.682, -0.068, 18.906], [8.666, 6.921, 16.974], [6.078, 5.167, 18.325], [3.229, 8.65, 20.7], [9.248, 9.102, 11.639], [8.346, 3.464, 16.496], [8.152, -0.101, 22.511], [2.299, 5.505, 17.756], [0.438, 8.848, 18.386], [4.653, 3.384, 18.857], [2.902, 6.897, 22.513], [3.228, 1.652, 20.699], [6.962, -0.025, 18.128], [8.479, 8.651, 20.7], [5.765, 8.66, 14.579], [2.903, 3.4, 22.514], [1.573, 0.175, 18.157], [9.592, -0.099, 20.987], [7.261, 6.916, 18.548], [8.246, -0.002, 16.597], [4.078, 8.501, 13.468], [4.342, -0.099, 20.987], [5.71, -0.095, 22.461], [0.508, 5.155, 20.506], [8.479, 1.652, 20.698], [5.71, 6.904, 22.464], [3.263, 10.089, 17.357], [0.507, 8.654, 20.504], [4.5, -0.283, 18.847], [7.129, 8.458, 16.478], [7.007, 5.149, 22.09], [5.757, 8.654, 20.505], [4.637, 6.986, 18.717], [9.727, 3.398, 18.917], [8.153, 3.399, 22.512], [0.214, 1.675, 18.41], [7.264, 5.39, 16.432], [6.135, 1.803, 18.538], [2.021, 8.741, 14.075], [9.929, 0.97, 9.735], [3.86, 6.306, 13.619], [9.791, 2.566, 11.743], [6.85, 1.34, 14.24], [4.628, 8.649, 16.624], [9.784, 4.143, 13.017], [2.205, 8.305, 17.565], [8.901, 6.865, 14.935], [9.646, 8.818, 16.882], [0.488, 1.49, 12.892], [7.325, 5.867, 14.275], [8.348, 3.955, 14.512], [5.424, 6.596, 14.801], [8.911, 8.652, 13.949], [2.576, 3.835, 15.561]]}, "run_times": ["melt and quench of 2 cells with the learned potential PET-MAD, 64 runs (162 atoms): 2,016 to 4,498 s each on 4 vCPUs (AMD EPYC, Intel Xeon).", "r²SCAN relaxation, 128 runs (162 atoms): 100 to 1,011 s each on 16 vCPUs (AMD EPYC, Intel Xeon).", "HSE06 single point, 4 runs (162 atoms): 415 to 846 s each on 16 vCPUs (AMD EPYC, Intel Xeon)."]}